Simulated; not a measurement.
{"formula": "YAg2Zn3", "space_group": "P6/mmm", "property": "surface energy and work function", "of": {"face": "(0 0 0 1)", "terminations": ["YAg2, with 3 Zn at 2.21 Å beneath it as cut", "3 Zn, with YAg2 at 2.21 Å beneath it as cut"]}, "method": {"name": "r²SCAN on a slab", "program": "dft", "known_error": "In our r²SCAN tests, work functions were 0.2 eV too low on average and up to 0.7 (37 faces of 16 crystals), and five elements' mean surface energies within 21% of measurement; compounds' are untested."}, "notes": ["The surface stress is rough: in our test on one face of a metal, it went from 0.8 to 1.9 N/m with the mesh and the thickness.", "The cut breaks 24.7 Ag–Zn (2.69 Å) and 24.7 Y–Zn (3.45 Å) bonds per nm², for the two new faces together.", "The slab's two sides differ, so its energy and stress are their means, and any pair of numbers is in the order of the terminations.", "The slab is bare and stoichiometric. A learned potential (PET-OMat) chose its cut and starting positions, from which r²SCAN relaxed it, with its middle held. A reconstruction may have been missed, and no other thickness was tried."], "values": {"mean_surface_energy_J_per_m2": 1.27, "work_function_eV": [4.46, 4.68], "mean_tensile_surface_stress_averaged_over_directions_N_per_m": 1.2, "outer_atoms_move_out_from_slab_middle_A": [{"Y": -0.44, "Ag": 0.07}, {"Zn": 0.14}]}, "structure": {"cell": {"a": 5.294, "c": 4.429}, "sites": [["Y", "1a", 0, 0, 0], ["Ag", "2c", "1/3", "2/3", 0], ["Zn", "3g", 0.5, 0, 0.5]], "relaxed_in": "r²SCAN", "starting_structure": "a calculated one from the Alexandria database", "slab": {"atoms": 24, "thickness_A": 17.7, "surface_cell": {"a": 5.29, "b": 5.29, "gamma": 120.0}}}, "ground_state": {"method": "r²SCAN", "program": "dft", "energy_above_hull_meV_per_atom": 14, "magnetic_order": "none"}, "notes_on_the_results": {"notes": ["Another cut of this face gives 1.28 J/m²."]}, "run_times": {"this_property": ["The learned potential PET-OMat, first guess at the structure, which DFT may not use (6 atoms): 9 s on 4 vCPUs (Intel Xeon).", "The learned potential PET-OMat, screening and relaxations of candidate slabs, 4 runs (at most 112 atoms): from 42 s (1 face) to 3.9 min (12 faces) on 16 vCPUs (Intel Xeon), summing to 6.5 min.", "r²SCAN relaxation in a fixed cell, 7 runs (cell with vacuum): from 21 s (18 atoms, 63 k-points, 4 steps) to 4.5 min (60 atoms, 24 k-points, 9 steps) on 16 vCPUs, summing to 8.9 min.", "r²SCAN single point, 11 runs: from 16 s (12 atoms, 990 k-points) to 3.6 min (60 atoms, 48 k-points, cell with vacuum) on 16 vCPUs, summing to 13 min.", "r²SCAN single point, 3 runs (6 atoms): from 12 s (1,815 k-points) to 37 s (2,541 k-points) on 4 vCPUs, summing to 83 s.", "Together these used 7.6 vCPU-hours.", "These runs were for 7 cuts of its faces together."]}}